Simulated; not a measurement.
{"property": "how strain changes a point defect's energies", "host": "rock-salt TiN", "formula": "TiN", "defect": "a vacancy of N", "symbol": "v_N", "method": "Plane-wave PAW DFT, in a supercell of 128 sites with 6×6×6 k-points, Methfessel–Paxton smearing of 0.2 eV and the defect's own symmetry, at 0 K and without vibrations, dispersion or spin–orbit coupling. It started on that site and was rattled and relaxed, and no other site was searched. PBEsol relaxed the atoms to 0.005 eV/Å without strain, and to 0.01 at each strain of the series. r²SCAN and RPBE each moved the atoms again, without strain. Each method has its own lattice and elastic constants, and its cutoff's middle is 510 eV in PBEsol, 570 eV in r²SCAN and 510 eV in RPBE. Each relaxed cell was searched for lower electronic states of that symmetry. A strained one starts from the unstrained structure and magnetic order, so another form may come lower under strain. Dipoles come from the stress less the perfect supercell's, averaged over the defect's own symmetry.", "known_error": "On about 4×4×4 k-points the main method (PBEsol, or RPBE in Fe, Co and Ni) missed 63 measured volumes of solutes and vacancies in elemental metals by just over 25% of their mean size on average, with every clear sign right, which narrowly fails a mark that was set beforehand. It was worst in iron and for both vacancies that were checked, whose contractions came out about twice the measured ones. No compound was checked. The series' departures from straight lines depend on the k-mesh, and are unsure.", "definitions": "Strain and stress are positive in tension. The conventional cell's a lies along x and its b in the plane of x and y, and tensors are listed as xx, yy, zz, yz, xz and xy. The elastic dipole is minus the formation energy's slope in the strain, with the atoms' chemical potentials fixed. The relaxation volume is that energy's slope in the pressure, where 1 Å³ is 6.24 meV/GPa. It's the crystal's change of volume at a fixed number of sites. An atom's listed neighbours are only its nearest, and may leave out bonds that are over about a tenth longer. So these volumes and the series leave out the new site that a vacancy's atom may take elsewhere, which its formation volume and enthalpy would include. Under biaxial strain the crystal is a film on the named plane with a free face, and under uniaxial stress a bar along the named direction with free sides, both by linear elasticity.", "notes": [], "host_crystal": {"space_group": "Fm-3m", "a_b_c_Å": {"PBEsol": [4.204, 4.204, 4.204], "r²SCAN": [4.232, 4.232, 4.232], "RPBE": [4.274, 4.274, 4.274]}, "volume_per_atom_Å3": {"PBEsol": 9.29, "r²SCAN": 9.47, "RPBE": 9.76}, "bulk_modulus_GPa": {"PBEsol": 301, "r²SCAN": 296, "RPBE": 262}, "elastic_constants_in_PBEsol_GPa": {"C11": 644, "C12": 129, "C44": 173}}, "structure_in_PBEsol": {"point_group_within_0.04_Å": "m-3m", "in_words": "A site of N, which in the perfect crystal has 6 neighbours at a mean 2.10 Å, is empty, with 6 Ti at 2.18 Å from its middle.", "nearest_atoms_Å": ["Ti 0.00 0.00 -2.18", "Ti 0.00 2.18 0.00", "Ti 0.00 -2.18 0.00", "Ti 0.00 0.00 2.18", "Ti 2.18 0.00 0.00", "Ti -2.18 0.00 0.00"]}, "elastic_dipole_eV": {"PBEsol": [-0.6, -0.6, -0.6, 0.0, 0.0, 0.0], "r²SCAN": [-0.9, -0.9, -0.9, 0.0, 0.0, 0.0], "RPBE": [-0.5, -0.5, -0.5, 0.0, 0.0, 0.0]}, "relaxation_volume_Å3": {"PBEsol": -0.3, "r²SCAN": -0.5, "RPBE": -0.3}, "slopes_of_the_formation_energy": {"meV_per_%_of_biaxial_strain": {"(0 0 1)": {"PBEsol": 10, "r²SCAN": 14, "RPBE": 7}}, "meV_per_%_of_strain_under_uniaxial_stress": {"[1 0 0]": {"PBEsol": 4, "r²SCAN": 6, "RPBE": 3}}}, "agreement_of_the_methods": "Each of the defect's volumes and slopes has 3 methods. Of the 1 that aren't close to zero, they agree on every sign, and their range is a median 50% of the largest size.", "series_in_PBEsol": {"hydrostatic_pressure": {"volume_change_%": [-1.5, 0.0, 1.5], "pressure_GPa": [4.67, 0.0, -4.36], "defect": {"change_in_formation_energy_meV": [-14, 0, 5], "mean_distance_from_an_empty_site_of_N_to_its_neighbours_Å": [2.163, 2.181, 2.199]}}, "biaxial_strain_on_(0 0 1)": {"strain_%": [-2.0, -1.0, 0.0, 1.0, 2.0], "stress_GPa": [-16.43, -7.69, 0.0, 6.76, 12.67], "volume_change_per_unit_strain": 1.6, "defect": {"change_in_formation_energy_meV": [-63, -19, 0, 2, -16], "mean_distance_from_an_empty_site_of_N_to_its_neighbours_Å": [2.142, 2.161, 2.181, 2.201, 2.221]}}, "uniaxial_stress_along_[1 0 0]": {"strain_%": [-1.0, 0.0, 1.0], "stress_GPa": [-6.35, 0.0, 5.67], "volume_change_per_unit_strain": 0.67, "defect": {"change_in_formation_energy_meV": [-8, 0, 1], "mean_distance_from_an_empty_site_of_N_to_its_neighbours_Å": [2.173, 2.181, 2.189]}}}, "run_times": ["PBEsol relaxation, in the DFT code (127 atoms): 26 s on 32 vCPUs (AMD EPYC).", "PBEsol relaxation and search for lower states of the perfect supercell, in the DFT code (128 atoms): 64 s on 32 vCPUs (AMD EPYC).", "PBEsol relaxation and search for lower states, in the DFT code (127 atoms): 177 s on 32 vCPUs (AMD EPYC).", "PBEsol relaxations and searches for lower states under strain of the perfect supercell, in the DFT code, 3 runs (128 atoms): 137 to 483 s each on 32 vCPUs (AMD EPYC).", "PBEsol relaxations and searches for lower states under strain, in the DFT code, 3 runs (127 atoms): 363 to 1,210 s each on 32 vCPUs (AMD EPYC).", "r²SCAN relaxation and search for lower states of the perfect supercell, in the DFT code (128 atoms): 95 s on 32 vCPUs (AMD EPYC).", "r²SCAN relaxation and search for lower states, in the DFT code (127 atoms): 294 s on 32 vCPUs (AMD EPYC).", "RPBE relaxation and search for lower states of the perfect supercell, in the DFT code (128 atoms): 60 s on 32 vCPUs (AMD EPYC).", "RPBE relaxation and search for lower states, in the DFT code (127 atoms): 172 s on 32 vCPUs (AMD EPYC)."]}